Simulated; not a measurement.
{"formula": "Ag3AuSe3", "space_group": "P-1", "property": "plasma frequency and Fermi velocity", "method": {"name": "r²SCAN", "program": "The DFT code and BoltzTraP2 26.3.1", "known_error": "In our tests on 28 metals, its plasma frequencies missed the measured ones by 13% in the median and were mostly too high, most of all in the magnets Fe and FeSn, at 1.7 and 2.6 times the measured."}, "notes": ["BoltzTraP2 interpolated the bands from 885 irreducible k-points. The sums over the Fermi surface are at 300 K, without spin–orbit coupling. The plasma frequency is Drude's, unscreened. All electrons are taken to have one mean free path λ, which isn't calculated. Correlations that make electrons heavier are left out."], "structure": {"cell": {"a": 4.626, "b": 7.144, "c": 10.171, "alpha": 85.44, "beta": 78.77, "gamma": 74.7}, "sites": [["Ag", "2i", 0.2246, 0.2262, 0.4895], ["Ag", "2i", 0.2262, 0.4992, 0.7737], ["Ag", "2i", 0.2582, 0.6448, 0.0729], ["Au", "2i", 0.3032, 0.0755, 0.8447], ["Se", "2i", 0.2085, 0.5458, 0.3527], ["Se", "2i", 0.2519, 0.9258, 0.6458], ["Se", "2i", 0.2638, 0.2351, 0.0568]], "relaxed_in": "r²SCAN", "starting_structure": "a calculated one from the Alexandria database"}, "values": {"plasma_frequency_eV": 2.11, "rms_fermi_velocity_1e5_m_per_s": 2.95, "resistivity_times_mean_free_path_1e-16_ohm_m2": 35.6, "lowest_plasma_frequency_eV": 0.95, "highest_plasma_frequency_eV": 3.25, "resistivity_times_mean_free_path_along_best_axis_1e-16_ohm_m2": 16.1, "resistivity_times_mean_free_path_along_worst_axis_1e-16_ohm_m2": 129}, "ground_state": {"method": "r²SCAN", "program": "dft", "energy_above_hull_meV_per_atom": 93, "magnetic_order": "none"}, "notes_on_the_results": {"notes": ["The plasma frequency is 3.25 eV at 11° from [1−10], 1.38 at 12° from the normal to the ab plane and 0.95 at 23° from [110], with a root mean square of 2.11. On their own k-mesh, these sums have 0.44 states per eV and atom at the Fermi level.", "The resistivity times λ is 16.1 × 10⁻¹⁶ Ω m² at 12° from [1−10], 68.8 at 14° from the normal to the ab plane and 129 at 23° from [110], with a harmonic mean of 35.6."]}, "run_times": {"this_property": ["r²SCAN single point with band energies, 6 runs (14 atoms, 162 k-points): from 40 s (bands at 127 k-points) to 63 s (bands at 320 k-points) on 16 vCPUs, summing to 4.9 min.", "BoltzTraP2, band interpolation and Boltzmann transport, 3 runs (14 atoms, 5 bands): from 2 s (127 irreducible k-points) to 6 s (885 irreducible k-points) on 4 vCPUs (AMD EPYC), summing to 10 s.", "Together these used 79 vCPU-minutes."]}}